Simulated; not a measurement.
{"formula": "Sr2RuN2", "space_group": "I4/mmm", "property": "band gap", "method": {"name": "HSE06, without phonons or spin–orbit coupling", "program": "dft", "known_error": "In our tests HSE06 closed several narrow gaps, of up to 0.3 eV, and an optical one of 0.75 eV. A zero can also be false where the real crystal has a lower symmetry."}, "notes": ["The calculation keeps the crystal's symmetry, so it could miss a gap that needs orbitals or charges to order, or atoms to pair."], "caution": "The crystal's structure or ground state is in some doubt; see the notes after the results.", "values": {"band_gap_eV": 0.0}, "structure": {"cell": {"a": 3.905, "c": 12.609}, "sites": [["Sr", "4e", 0, 0, 0.3579], ["Ru", "2a", 0, 0, 0], ["N", "4e", 0, 0, 0.144]], "relaxed_in": "r²SCAN", "starting_structure": "a calculated one from the Materials Project"}, "ground_state": {"method": "r²SCAN", "program": "dft", "energy_above_hull_meV_per_atom": 61, "band_gap_eV": 0.0, "magnetic_order": "none"}, "notes_on_the_results": {"notes": ["The valence and conduction bands overlap, by at least 0.12 eV.", "The remaining notes are on the crystal's structure and ground state.", "The ground state's bands, in r²SCAN, touch or overlap only slightly, and that functional can close a real gap."]}, "run_times": {"this_property": ["HSE06 single point with band energies (5 atoms, 147 k-points, bands at 7 k-points): 17 s on 16 vCPUs (Intel Xeon).", "HSE06 single point (5 atoms, 147 k-points): 8 s on 16 vCPUs (AMD EPYC).", "Together these used 6.7 vCPU-minutes."]}}